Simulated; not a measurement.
{"material": "Cu₁₀Sn₃ with Zn on 8 of 20 Cu sites and Ga on 1 of 6 Sn sites", "family": "alloyed compounds of solder joints and wire bonds", "design": {"compound": "Cu10Sn3", "pad_additive": "Zn", "pad_percent": 40, "solder_additive": "Ga", "solder_percent": 20}, "formula": "Cu12Zn8Sn5Ga", "started_from": "a measured structure of the plain compound (Brandon et al., Acta Crystallographica B 31, 774, 1975; Crystallography Open Database 2106488)", "space_group_of_that_start": "P6_3", "method": "r²SCAN, at 0 K, with the cell and atoms relaxed and without spin–orbit coupling", "check_against_measurements": {"summary": "For plain compounds the change of volume passed its check against diffraction, where differences between two missed by 1.6 percentage points (root mean square, 106 crystals), or 2.1 for those of Fe and Co (19). So did an additive's effect on it in alloys without Fe or Co, missing by 0.8 in 10 series. The heat was compared with calorimetry on 52 crystals, and on 11 additions, whose effects it missed by 3.7 kJ for each mole of atoms, against a bar of 2.5, and the energy above rivals is unchecked.", "properties": {"change of volume": {"bar": "missed, with an error in an additive's effect of 1.01 percentage points in alloys with Fe or Co, the only ones that missed, against a bar of 1 and 1.7 for predicting no change", "least_change_taken_as_resolved": "2.2 percentage points"}, "heat of reaction": {"bar": "missed, with an error in a change of 11 kJ for each mole of atoms, against a bar of 8 and 27 for predicting no change", "least_change_taken_as_resolved": "11.1 kJ/mol of atoms"}}}, "warnings": "The compound is in the lowest of the ordered structures that were tried, which isn't always the one that is known, and it may form only when hot or under pressure. Most measured compounds of Cu, Ni, Fe and Co give out more heat than is calculated, so a positive heat needn't mean that one doesn't form. The rivals are the elements and a list of binary compounds, calculated in the same way, with no solid solutions or ternary compounds. Phonons aren't tested.", "volume_change_on_forming_from_the_solid_elements_percent": -1.67, "heat_of_formation_kJ_per_mole_of_atoms": 0.92, "energy_above_its_rivals_kJ_per_mole_of_atoms": 10.17, "rivals_lowest_mixture_by_shares_of_the_atoms": {"Sn": 0.01, "Cu5Zn8": 0.5, "Cu9Ga4": 0.125, "CuSn": 0.365}, "largest_move_of_an_atom_on_relaxing_angstrom": 1.47, "largest_strain_of_the_cells_shape_percent": 20.4, "passes_the_test_of_stability": false, "test_of_stability": "On relaxing, no atom moves by over 0.6 Å and the cell's shape strains by at most 12%. The crystal also lies at most 5 kJ for each mole of atoms above its rivals, or, if the compound without additives already lies above its own rivals, at most 5 kJ more than that.", "volume_cubic_angstrom_per_atom": 15.496, "density_g_per_cm3": 8.032, "structure_before_relaxing": {"cell_angstrom": [[7.4535, 0.0, 0.0], [-3.7267, 6.4549, 0.0], [0.0, 0.0, 7.9965]], "symbols": ["Zn", "Zn", "Zn", "Zn", "Zn", "Zn", "Cu", "Cu", "Cu", "Cu", "Cu", "Cu", "Cu", "Cu", "Cu", "Cu", "Cu", "Cu", "Zn", "Zn", "Sn", "Sn", "Sn", "Sn", "Ga", "Sn"], "fractional_positions": [[0.0, 0.0, 0.0], [0.0, 0.0, 0.5], [0.33333, 0.66667, 0.0677], [0.66667, 0.33333, 0.5677], [0.33333, 0.66667, 0.404], [0.66667, 0.33333, 0.904], [0.33333, 0.66667, 0.7327], [0.66667, 0.33333, 0.2327], [0.0179, 0.3528, 0.5622], [0.6651, 0.0179, 0.0622], [0.6472, 0.6651, 0.5622], [0.9821, 0.6472, 0.0622], [0.3349, 0.9821, 0.5622], [0.3528, 0.3349, 0.0622], [0.035, 0.3574, 0.8946], [0.6776, 0.035, 0.3946], [0.6426, 0.6776, 0.8946], [0.965, 0.6426, 0.3946], [0.3224, 0.965, 0.8946], [0.3574, 0.3224, 0.3946], [0.02, 0.32, 0.2277], [0.7, 0.02, 0.7277], [0.68, 0.7, 0.2277], [0.98, 0.68, 0.7277], [0.3, 0.98, 0.2277], [0.32, 0.3, 0.7277]]}, "structure_after_relaxing": {"cell_angstrom": [[7.2011, 0.018, 0.6038], [-3.5445, 6.2294, -1.0985], [0.5477, -0.9856, 9.1412]], "symbols": ["Zn", "Zn", "Zn", "Zn", "Zn", "Zn", "Cu", "Cu", "Cu", "Cu", "Cu", "Cu", "Cu", "Cu", "Cu", "Cu", "Cu", "Cu", "Zn", "Zn", "Sn", "Sn", "Sn", "Sn", "Ga", "Sn"], "fractional_positions": [[-0.04593, -0.11892, 0.00398], [-0.01553, 0.02711, 0.43008], [0.32897, 0.56259, -0.00611], [0.64643, 0.39234, 0.54827], [0.33563, 0.72852, 0.50178], [0.72675, 0.25521, 0.98445], [0.33985, 0.49609, 0.68041], [0.64735, 0.3056, 0.26135], [0.00878, 0.40321, 0.53113], [0.64211, -0.05134, 0.10774], [0.66655, 0.73394, 0.53175], [1.01119, 0.62146, 0.10945], [0.29723, 1.05353, 0.53057], [0.34267, 0.24251, 0.1069], [0.03115, 0.52041, 0.83063], [0.64428, 0.03242, 0.39549], [0.64847, 0.82314, 0.83245], [0.98862, 0.67088, 0.3916], [0.3313, 0.8888, 0.95335], [0.3392, 0.35623, 0.40197], [0.0193, 0.30932, 0.21602], [0.73608, 0.12876, 0.68725], [0.65789, 0.65825, 0.21796], [0.98665, 0.78485, 0.69498], [0.31256, 0.94367, 0.25564], [0.3722, 0.23151, 0.81676]]}, "additives_sites": "One ordered arrangement, the lowest that the learned potential PET-MAD found on relaxing candidates. It also gave the starting volume.", "run_times": ["search of arrangements with the learned potential PET-MAD (26 atoms): 155 s on 16 vCPUs (Intel Xeon).", "r²SCAN relaxation of the cell (26 atoms): 4,951 s on 16 vCPUs (Intel Xeon).", "r²SCAN relaxation of the cell, 5 runs (26 atoms): 1,865 to 4,963 s each on 60 vCPUs (Intel Xeon).", "r²SCAN bands in the DFT code (26 atoms): 126 s on 60 vCPUs (Intel Xeon)."]}